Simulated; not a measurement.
{"formula": "CaFeSn2O6", "space_group": "P4_2/nmc", "property": "electric field gradients and quadrupole couplings", "method": {"name": "r²SCAN+U (U = 2.5 eV on Fe)", "program": "dft", "known_error": "In our tests on 74 crystals, none a known magnet or with a U, 83 quadrupole couplings lay typically 10% from the measured ones, but small ones can be far off, and in four salts with nearly degenerate d orbitals Fe's Mössbauer splittings were mostly 1.6 to 3 times too large."}, "notes": ["The gradients are for atoms at rest. Vzz is the tensor's principal value of largest size. A coupling is the size of eQVzz/h, for the isotope's tabulated quadrupole moment Q (Stone, IAEA, INDC(NDS)-0833, 2021). A site's number counts its element's sites in the structure's order.", "Spin–orbit coupling is left out, which can move the gradients at and beside Sn. In our tests it moved some heavy elements' by next to nothing, and Bi's in Bi₂Se₃ by over half.", "The gradients are those of the magnetic state, whose order, uneven filling of the orbitals or slight distortion can give a site a gradient or an asymmetry that the structure's symmetry forbids. Where it makes a site's atoms differ, the largest is given. An NQR line leaves out the hyperfine field of that order, which would split it.", "The remaining notes are on the crystal's structure and ground state.", "In our tests on oxides, the gap in r²SCAN with a U missed measured ones by 0.5 eV on average, and was about as often too wide as too narrow.", "r²SCAN+U can choose the wrong magnetic order, or give one to a crystal that really has none."], "caution": "Some of these results are doubtful; see the notes after them.", "values": {"sites": {"Ca": {"Vzz_1e21_V_per_m2": 4.78, "asymmetry": 0.62, "isotope": "43Ca", "quadrupole_coupling_size_MHz": 4.72, "highest_NQR_line_MHz": 0.97}, "Fe1": {"Vzz_1e21_V_per_m2": -1.29, "asymmetry": 0.0}, "Fe2": {"Vzz_1e21_V_per_m2": 17.4, "asymmetry": 0.0}, "Sn": {"Vzz_1e21_V_per_m2": -4.68, "asymmetry": 0.51}, "O1": {"Vzz_1e21_V_per_m2": 7.47, "asymmetry": 0.71, "Vzz_axis": "along c", "isotope": "17O", "quadrupole_coupling_size_MHz": 4.62, "highest_NQR_line_MHz": 1.28}, "O2": {"Vzz_1e21_V_per_m2": 9.58, "asymmetry": 0.13, "Vzz_axis": "at right angles to c", "isotope": "17O", "quadrupole_coupling_size_MHz": 5.93, "highest_NQR_line_MHz": 1.77}, "O3": {"Vzz_1e21_V_per_m2": 6.84, "asymmetry": 0.84, "Vzz_axis": "at right angles to c", "isotope": "17O", "quadrupole_coupling_size_MHz": 4.24, "highest_NQR_line_MHz": 1.15}}}, "structure": {"origin_choice": 2, "cell": {"a": 7.767, "c": 7.843}, "sites": [["Ca", "4d", 0.25, 0.25, 0.2203], ["Fe", "2a", 0.75, 0.25, 0.75], ["Fe", "2b", 0.75, 0.25, 0.25], ["Sn", "8e", 0, 0, 0], ["O", "8f", 0.0635, 0.9365, 0.25], ["O", "8g", 0.25, 0.0679, 0.9602], ["O", "8g", 0.25, 0.5454, 0.5844]], "relaxed_in": "r²SCAN+U (U = 2.5 eV on Fe)", "starting_structure": "a calculated one from the Open Quantum Materials Database"}, "ground_state": {"method": "r²SCAN+U", "program": "dft", "energy_above_hull_meV_per_atom": 6, "magnetic_order": "ferromagnetic", "kind_of_order_is_decided_in_this_method": false}, "notes_on_the_results": {"notes": ["By Löwdin's projections, O1's p orbital along the axis of Vzz holds 1.58 electrons, and the two across it 1.78 each on average; O2's p orbital along the axis of Vzz holds 1.54 electrons, and the two across it 1.79 each on average; O3's p orbital along the axis of Vzz holds 1.58 electrons, and the two across it 1.78 each on average. These counts move charge from anions to cations, so they compare only between sites with like neighbours, and to about 0.03 electron. In our tests such counts followed large changes of a gradient, but not always those of about 10%.", "Where the asymmetry is near 1, Vzz's sign and axis say little.", "The remaining notes are on the crystal's structure and ground state.", "The lowest calculated mixture of competing phases rests on the fitted energy of Fe, with which that metal's compounds are usually off by 0.1 eV for each of its atoms, and seldom by over 0.3. Alloys and other metal-rich compounds of Fe are left out in r²SCAN+U, and one of them might lower the mixture.", "The magnetic order is undecided, since the lowest states are too close to rank with confidence.", "The gap depends on the order: in r²SCAN+U and on the same k-points, another state, with opposed spins and no net moment, has a gap that is 0.09 eV wider.", "The electrons with a U may settle in several states, and this is the lowest that a search found in this cell."]}, "run_times": {"this_property": ["r²SCAN+U single point with electric field gradients (40 atoms, 128 k-points, spin-polarised): 66 s on 16 vCPUs (AMD EPYC).", "r²SCAN+U single point (40 atoms, 128 k-points, spin-polarised): 92 s on 16 vCPUs (AMD EPYC).", "Together these used 42 vCPU-minutes."]}}